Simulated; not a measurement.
{"formula": "Bi2Sn3Te6", "space_group": "R3m", "property": "optical response and colour of a metal", "method": {"name": "r²SCAN+rVV10", "program": "dft", "known_error": "In our tests on 21 metals, its reflectance near 633 nm missed the measured one by 4 percentage points in the median, but by 19 to 28 in copper, TiN and AuAl₂, and in an earlier test by 38 in VN."}, "notes": ["The spectrum is that of independent particles, without local fields or spin–orbit coupling. The free electrons' damping isn't calculated, but taken as 0.1 eV. The transitions between bands are smeared by 0.1 eV, and their lifetimes, which would smooth peaks and dips, are left out.", "A reflectance is a flat surface's at normal incidence, and the colour is that of its mirror reflection in daylight. They and ε are means over polarisations. The film is free-standing and has that mean ε, and the sunlight is AM1.5G. The sphere is far smaller than the wavelength, and a value for a range is a mean over photon energy.", "Local fields would change ε most for light polarised perpendicular to its layers."], "caution": "Some of these results are doubtful; see the notes after them.", "structure": {"cell": {"a": 4.404, "c": 66.009}, "sites": [["Bi", "3a", 0, 0, 0], ["Bi", "3a", 0, 0, 0.2721], ["Sn", "3a", 0, 0, 0.4535], ["Sn", "3a", 0, 0, 0.5444], ["Sn", "3a", 0, 0, 0.7275], ["Te", "3a", 0, 0, 0.0846], ["Te", "3a", 0, 0, 0.188], ["Te", "3a", 0, 0, 0.3598], ["Te", "3a", 0, 0, 0.6365], ["Te", "3a", 0, 0, 0.8101], ["Te", "3a", 0, 0, 0.9128]], "relaxed_in": "r²SCAN+rVV10", "starting_structure": "a calculated one from the Alexandria database"}, "values": {"unscreened_plasma_energy_of_free_electrons_eV": null, "polarisation_of_plasmon_and_onset": "none, as they are those of the mean ε", "lowest_plasmon_eV": null, "interband_onset_eV": null, "reflectance_percent": {"450 nm": 69, "550 nm": 62, "633 nm": 59, "650 nm": 59}, "permittivity_at_633_nm": {"ε1": 7.1, "ε2": 33}, "interband_ε2": {"0.5 eV": 33, "0.75 eV": 29, "1 eV": 40, "1.25 eV": 31, "1.5 eV": 34, "2 eV": 33, "3 eV": 15, "5 eV": 4.4}, "colour_CIELAB": {"L*": 83, "a*": -1, "b*": -5, "C*": 5}, "sunlight_absorbed_by_an_opaque_piece_percent": 39, "daylight_through_a_10_nm_film_percent": 12, "width_of_hyperbolic_range_eV": 0.0, "absorption_of_a_small_sphere_in_water_um2_per_um3": {"400 to 700 nm": 9.1, "700 to 1350 nm": 3.1}, "mean_interband_ε2_from_800_to_2500_nm": 33}, "ground_state": {"method": "r²SCAN+rVV10", "program": "dft", "energy_above_hull_meV_per_atom": 30, "magnetic_order": "none"}, "notes_on_the_results": {"notes": ["In this method it is a semimetal, whose few free carriers depend on how the Fermi level is smeared. Their plasma energy comes out about 1.0 eV (1.1 across c and 0.6 along c), which is too rough to count as a value, and the plasmon gets none either.", "Up to 8 eV, the mean ε₂ of the transitions between bands has local peaks of 39 at 1.0 eV and 4.8 at 7.3 eV. It is already over 1 at 0.3 eV, the lowest energy that is looked at, so no onset is given.", "At 633 nm, depending on the polarisation, it reflects 58% across c and 61% along c, a contrast of 3 points.", "The absorption of a small sphere of it in water has no strong, clear peak between 0.5 and 5 eV, but rises to 120 μm² per μm³ by 5 eV. The sphere's plasmon needs ε₁ near −3.5 and a small ε₂.", "From 6.76 eV to 7.29 eV, ε₁ is negative for one polarisation and positive for another, and that is the widest of several such stretches. But to count as hyperbolic it has to be larger in size than ε₂ in both, and no such range is 0.05 eV wide. Within that stretch it comes nearest at 7.20 eV, where ε is −1.2 + 4.8i across c and 0.16 + 4.5i along c.", "The remaining notes are on the crystal's structure and ground state.", "Another structure of this formula, one built by analogy with a form of Pb₃Bi₂Te₆, in space group R-3m, lies 27 meV per atom below the crystal.", "The ground state's bands, in r²SCAN+rVV10, touch or overlap only slightly, and that functional can close a real gap."]}, "run_times": {"this_property": ["r²SCAN+rVV10 single point with independent-particle optics (11 atoms, 200 k-points, 185 bands, k·p interpolation between the k-points): 2.5 min on 4 vCPUs (AMD EPYC)."]}}